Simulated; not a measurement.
{"formula": "Sc4Rh2Pt", "space_group": "R-3m", "property": "orbital make-up of the electronic states", "method": {"name": "r²SCAN, with Löwdin's projections of the states", "program": "our DFT code", "known_error": "In our tests on 61 crystals, our DFT code and VASP agreed within 0.05 eV on a centre and 1 point on a share nine times in ten, but another choice of orbitals often changes a share by 10 to 60% of itself, and typically moves a centre by 0.1 eV, or by 0.3 for an early metal's d and 0.7 for a metal's p."}, "notes": ["Our DFT code projects the states on free atoms' orbitals, made orthogonal by Löwdin's method, and our own script averages over energy, so counts and shares are approximate.", "A shell's centre is the mean energy of the middle 80% of its filled states, over all its element's atoms, and its marks are the means around their 10% and 90% points. Its count includes its share of the bonds, so a formally empty shell has one too.", "Energies are from the Fermi level, and states are counted down to −12 eV, or −17 for Sc 3d. A shell may have gaps between its marks, so its centre is a mean and needn't be a level. Weight in a distant band can pull a mark far out, and the centre too.", "Densities of states are of both spins, and are converged to about 5%, except beside narrow peaks and in dips. Those at the Fermi level are averaged over about 0.1 eV, so beside a steep edge they take in its tail.", "The rest of the states lies in shells that aren't named, such as most elements' outer s, or in no orbital, as between the atoms. Most metals' empty p shells aren't projected on, so their neighbours' counts and shares take in part of that weight.", "The d shell of Sc is wide enough to take in part of the neighbours' states, so its weight in the filled states and at the Fermi level can be too high.", "These states are calculated without spin–orbit coupling, which would split Pt 5d."], "values": {"filled_shells": {"Sc 3d": {"electrons_per_atom": 1.8, "centre_eV": -2.15, "lower_mark_eV": -4.4, "upper_mark_eV": -0.3}, "Rh 4d": {"electrons_per_atom": 8.5, "centre_eV": -2.67, "lower_mark_eV": -3.8, "upper_mark_eV": -1.9}, "Pt 5d": {"electrons_per_atom": 9.0, "centre_eV": -3.99, "lower_mark_eV": -4.7, "upper_mark_eV": -2.1}}, "states_at_the_fermi_level_per_eV_per_atom": 0.51, "mean_states_per_eV_per_atom_in_ranges_from_the_fermi_level": {"−1.5 to 0 eV": 0.49, "−0.3 to 0 eV": 0.62, "0 to 0.3 eV": 0.45, "0 to 1.5 eV": 0.8}, "shares_at_the_fermi_level_percent": {"Sc 3d": 58, "Rh 4d": 8, "Pt 5d": 1, "the rest": 33}, "states_at_the_fermi_level_per_eV_per_atom_of_its_element": {"Sc 3d": 0.52, "Rh 4d": 0.14, "Pt 5d": 0.05}}, "structure": {"cell": {"a": 4.531, "c": 22.219}, "sites": [["Sc", "6c", 0, 0, 0.1275], ["Sc", "6c", 0, 0, 0.379], ["Rh", "6c", 0, 0, 0.252], ["Pt", "3a", 0, 0, 0]], "relaxed_in": "r²SCAN", "starting_structure": "a calculated one from the Alexandria database"}, "ground_state": {"method": "r²SCAN", "program": "our DFT code", "energy_above_hull_meV_per_atom": 78, "magnetic_order": "none"}, "notes_on_the_results": {"notes": ["Within 1.5 eV of the Fermi level the density of states, per eV and atom and averaged over about 0.1 eV, is highest (1.75) at +1.45 eV. Within 1.5 eV of the Fermi level it is lowest (0.34) at −0.60 eV."]}, "run_times": {"this_property": ["Our DFT code, r²SCAN single point with density of states (7 atoms, 9×9×9 k-mesh, 17×17×17 k-mesh for the density of states): 19 s on 16 vCPUs (AMD EPYC)."]}}